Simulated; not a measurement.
{"title": "Cd dissolved in NbSi₂", "series": ["Cd in silicides, between the sites", "Cd in silicides, on a metal's site", "Cd in silicides, on a non-metal's site", "Guests in NbSi₂, between the sites", "Guests in NbSi₂, on the Nb site", "Guests in NbSi₂, on the Si site"], "method": "Plane-wave PAW DFT in our DFT code, in a neutral periodic cell of the ideal crystal, of fixed size, at 0 K, with no zero-point energy or spin–orbit coupling. The learned potential PET-OMat-S 1.0 proposed starting structures, and gives none of the values. r²SCAN relaxed them with quicker settings: a 2×2×2 k-mesh, a smearing of 0.2 eV, coarser grids, larger cores for a host's late metals, and plane waves that fade out around 390 eV. r²SCAN's energies are single points at those structures, on a 5×5×5 mesh (interpolated from a coarser one) with that cutoff at 390 eV and a search for lower electronic and magnetic states, and are extrapolated from a smearing of 0.1 eV to none. PBEsol, RPBE and optB86b-vdW gave single points on the coarse mesh, with spin only where r²SCAN has moments and with those structures stretched to each one's own lattice, and take r²SCAN's correction for the mesh.", "definitions": "A solution energy is that of putting one guest atom in the crystal, and is positive where that costs energy. The guest comes from hexagonal close-packed Cd. A removed host atom goes to a reservoir at either of two limits. Each is where the host meets that pure element (body-centred cubic Nb; diamond-cubic Si) or, if that comes first, where the other element's vacancies cost nothing. Each method has its own limits, which are named as in r²SCAN. These are outer bounds, which ignore antisites, the host's other compounds and any that the guest would form. A relaxation volume is by how much the defect would swell the crystal at a fixed shape (which the bulk modulus also assumes), from the cell's pressure. The strain energy is roughly what that swelling would take off the solution energy, and hasn't been taken off. A route's highest saddle includes the making of any vacancy, and so is its activation energy in equilibrium, along its easiest direction. Routes and sites that aren't listed aren't compared, and may be lower.", "known_errors": "These solution energies haven't been checked against measurements. Interstitials' barriers in compounds haven't been checked against measurements. In compounds, activation energies were on average 51% off the measured ones, and 9 of 10 were too high. That misses our mark for the values. In tests, a final mesh 1.6 times as dense moved 9 solution energies by 0.03 eV on average (0.9% of their size, and 0.06 eV at most). Cells of twice the size moved 15 solution energies by 0.05 eV on average (1.4% of their size, and 0.19 eV at most). VASP in our DFT code's place moved 9 solution energies by 0.01 eV on average (0.3% of their size, and 0.03 eV at most).", "host": {"name": "NbSi₂", "structure": "CrSi₂ type", "space_group": "P6_222 (180)", "r²SCAN lattice constants, Å": [4.795, 4.795, 6.582], "r²SCAN bulk modulus, GPa": 185, "supercell": "162 sites, at least 13.16 Å from their images", "formation energy, eV per atom": {"r²SCAN": -0.54, "PBEsol": -0.66, "RPBE": -0.53, "optB86b-vdW": -0.53}, "r²SCAN mean Bader charges, e": {"Nb": 0.9, "Si": -0.45}, "r²SCAN chemical potentials, in eV from the pure elements'": {"Nb-rich": {"Nb": 0.0, "Si": -0.8}, "Si-rich": {"Nb": -1.61, "Si": 0.0}}}, "sites": {"on the Nb site": {"solution energy, eV": {"against pure Nb": {"r²SCAN": 4.62, "PBEsol": 4.25, "RPBE": 4.33, "optB86b-vdW": 4.22}, "Nb-rich": {"r²SCAN": 4.62, "PBEsol": 4.25, "RPBE": 4.33, "optB86b-vdW": 4.22}, "Si-rich": {"r²SCAN": 3.02, "PBEsol": 2.28, "RPBE": 2.75, "optB86b-vdW": 2.62}}, "agreement": "r²SCAN, PBEsol, RPBE and optB86b-vdW put its value against pure Nb from 4.22 to 4.62 eV, a spread of 9% of r²SCAN's value.", "in r²SCAN": {"guest's nearest atoms' distances, Å": {"Si": [2.7, 2.7, 2.7, 2.7, 2.86, 2.86, 2.86, 2.86, 2.97, 2.97], "Nb": [3.24, 3.24, 3.24, 3.24]}, "guest's Bader charge, e": 0.26, "guest's Bader volume, Å³": 15.5, "guest's moment, μB": 0.0, "relaxation volume, Å³": 6.2, "those distances in the perfect crystal, Å": {"Si": [2.61, 2.61, 2.61, 2.61, 2.74, 2.74, 2.74, 2.74, 2.84, 2.84], "Nb": [3.25, 3.25, 3.25, 3.25]}, "guest's distance from the site, Å": 0.0, "largest move of a host atom, Å": 0.14, "strain energy of the fixed cell, eV": 0.01, "atoms around the guest (x y z from it, Å)": "Si -1.25 -0.67 2.30; Si 1.25 0.67 2.30; Si -1.25 0.67 -2.30; Si 1.25 -0.67 -2.30; Si -2.49 1.40 0.04; Si 2.49 -1.39 0.04; Si -2.49 -1.40 -0.04; Si 2.49 1.40 -0.04; Si 0.00 2.97 0.00; Si 0.00 -2.97 0.00; Nb -1.19 2.06 2.19; Nb -1.19 -2.06 -2.19; Nb 1.19 -2.06 2.19; Nb 1.19 2.06 -2.20"}}, "on the Si site": {"solution energy, eV": {"against pure Si": {"r²SCAN": 2.18, "PBEsol": 2.26, "RPBE": 2.22, "optB86b-vdW": 2.06}, "Nb-rich": {"r²SCAN": 1.37, "PBEsol": 1.27, "RPBE": 1.43, "optB86b-vdW": 1.26}, "Si-rich": {"r²SCAN": 2.18, "PBEsol": 2.26, "RPBE": 2.22, "optB86b-vdW": 2.06}}, "agreement": "r²SCAN, PBEsol, RPBE and optB86b-vdW put its value against pure Si from 2.06 to 2.26 eV, a spread of 9% of r²SCAN's value.", "in r²SCAN": {"guest's nearest atoms' distances, Å": {"Si": [2.64, 2.64, 2.76, 2.79, 2.79, 3.18, 3.18, 3.26, 3.26], "Nb": [2.72, 2.72, 2.84, 2.84, 2.87]}, "guest's Bader charge, e": -0.14, "guest's Bader volume, Å³": 15.6, "guest's moment, μB": 0.0, "relaxation volume, Å³": 8.9, "those distances in the perfect crystal, Å": {"Si": [2.56, 2.56, 2.63, 2.84, 2.84, 3.16, 3.16], "Nb": [2.61, 2.61, 2.74, 2.74, 2.84]}, "guest's distance from the site, Å": 0.07, "largest move of a host atom, Å": 0.13, "strain energy of the fixed cell, eV": 0.02, "atoms around the guest (x y z from it, Å)": "Si -1.24 0.64 2.24; Si -0.07 -1.40 -2.24; Nb -0.02 1.44 -2.31; Nb 1.24 -0.73 2.31; Si -2.39 -1.38 0.00; Si 2.45 -1.33 0.02; Si 0.07 2.79 -0.02; Nb -0.01 -2.84 -0.01; Nb -2.47 1.41 0.01; Nb 2.49 1.44 0.00; Si -1.19 -1.99 2.17; Si -2.32 -0.03 -2.17; Si 2.42 -0.02 -2.18; Si 1.19 2.11 2.18"}}, "added, as an interstitial": {"solution energy, eV": {"r²SCAN": 5.3, "PBEsol": 5.34, "RPBE": 5.32, "optB86b-vdW": 5.15}, "agreement": "r²SCAN, PBEsol, RPBE and optB86b-vdW put it from 5.15 to 5.34 eV, a spread of 4% of r²SCAN's value.", "in r²SCAN": {"form": "The guest is on a site of Si, 0.06 Å from its centre. An atom of Si (3.6 Å from the guest) lies off the sites, 2.22 Å from an atom of Si.", "guest's nearest atoms' distances, Å": {"Si": [2.53, 2.6, 2.75, 2.78, 2.86, 3.18, 3.25], "Nb": [2.72, 2.74, 2.82, 2.89, 2.89]}, "guest's moment, μB": 0.0, "relaxation volume, Å³": 26.1, "atoms around the guest (x y z from it, Å)": "Si -0.41 1.47 -2.02; Si 1.20 -0.62 2.22; Nb -1.29 0.76 2.27; Nb -0.05 -1.43 -2.33; Si 2.32 1.48 0.05; Si -0.12 -2.77 -0.04; Nb 2.43 -1.43 0.04; Si -2.52 1.35 0.01; Nb -0.02 2.89 0.01; Nb -2.52 -1.41 -0.02; Si 1.14 2.02 2.18; Si -1.24 -2.09 2.16; Si 2.77 0.10 -1.89; Si -2.53 0.02 -2.22", "strain energy of the fixed cell, eV": 0.17}}}, "compared": {"Nb-rich": {"lowest of these sites": {"r²SCAN": "Si site", "PBEsol": "Si site", "RPBE": "Si site", "optB86b-vdW": "Si site"}, "each route's highest saddle over the guest on its lowest site, eV": {"as an interstitial": {"r²SCAN": 5.15, "PBEsol": 5.18, "RPBE": 5.01, "optB86b-vdW": 5.02}, "by Si vacancies": {"r²SCAN": 2.35, "PBEsol": 2.52, "RPBE": 2.17, "optB86b-vdW": 2.32}}, "lowest of these routes": {"r²SCAN": "by Si vacancies", "PBEsol": "by Si vacancies", "RPBE": "by Si vacancies", "optB86b-vdW": "by Si vacancies"}}, "Si-rich": {"lowest of these sites": {"r²SCAN": "Si site", "PBEsol": "Si site", "RPBE": "Si site", "optB86b-vdW": "Si site"}, "each route's highest saddle over the guest on its lowest site, eV": {"as an interstitial": {"r²SCAN": 4.35, "PBEsol": 4.19, "RPBE": 4.22, "optB86b-vdW": 4.22}, "by Si vacancies": {"r²SCAN": 3.15, "PBEsol": 3.51, "RPBE": 2.96, "optB86b-vdW": 3.12}}, "lowest of these routes": {"r²SCAN": "by Si vacancies", "PBEsol": "by Si vacancies", "RPBE": "by Si vacancies", "optB86b-vdW": "by Si vacancies"}}}, "run_times": ["r²SCAN relaxation of the perfect supercell, in our DFT code (162 atoms): 75 s on 16 vCPUs (AMD EPYC).", "r²SCAN single points at the full cutoff, on the fine mesh with a search for lower electronic states, and on the coarse mesh, in our DFT code, 7 runs (162 to 163 atoms): 34 to 38 s each on one H100.", "single points in PBEsol, RPBE, optB86b-vdW, in our DFT code, 4 runs (162 to 163 atoms): 11 to 29 s each on one H100.", "relaxations of a reference crystal or molecule in each functional, in our DFT code, 8 runs (1 to 9 atoms): 5 to 38 s each on 8 vCPUs (AMD EPYC, AMD EPYC 9755, Intel Xeon 6975P-C).", "a search for single sites' forms with the learned potential PET-OMat-S 1.0, which only proposes structures, 2 runs (162 atoms): 49 to 55 s each on 4 vCPUs (AMD EPYC).", "r²SCAN relaxations of one site, in our DFT code, 2 runs (162 atoms): 157 to 210 s each on 8 vCPUs (AMD EPYC 9755).", "a search for forms and paths with the learned potential PET-OMat-S 1.0, which only proposes structures, 2 runs (163 atoms): 1,383 to 1,863 s each on 8 vCPUs (AMD EPYC, Intel Xeon).", "a stretch of the search for the lowest path, which is many r²SCAN relaxations and elastic bands, in our DFT code (163 atoms): 366 s on one H100."]}